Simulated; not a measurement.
{"material": "amorphous Ge₁₈Se₂₉Te₂₇S₂₆", "family": "selector and phase-change alloys", "design": {"base": "Se", "second": "Ge", "second_percent": 18, "third": "S", "third_percent": 26, "fourth": "Te", "fourth_percent": 27}, "nominal_atomic_percent": {"Ge": 18.0, "S": 26.0, "Se": 29.0, "Te": 27.0}, "method": "One cell of this glass, which learned potentials quenched from the melt and DFT then relaxed. One cell's values scatter about the glass's. The melts were cooled under a load, which was chosen to bring six trial glasses near their measured densities. So fast a quench leaves more disorder than a real glass has, and the composition may really crystallise or unmix. VASP then calculated the cells in r²SCAN+rVV10 at one k-point, without spin. A learned potential proposes how the ions follow a strain or a field, and directions in which it slides are pinned. That can leave one cell's modulus a fifth too high. The moduli are Voigt's averages, an upper bound. Neighbours are counted within 0.4 Å of the sum of their covalent radii but not across four-membered rings, and their means are over the atoms. The mean bond length averages each kind of bond's median. The formation energy is from the elements' crystals and molecules, with no correction. The electrons' responses are plain r²SCAN's. The spectrum is of independent electrons on a finer mesh, with the empty bands raised by HSE06's shift. Tauc's line is fitted where α is 100,000 to 400,000 per cm. The index is at 1550 nm, from that spectrum alone. The index leaves out the defects' absorption, below the Tauc gap or under 0.25 eV in r²SCAN. A nearly gapless cell's index can be a fifth from the others'.", "check_against_measurements": {"summary": "Against measurements on chalcogenide films and glasses, this method's mean error, and its root-mean-square error in a change, were: density 3% low and 4% (32 cases, and 1 with no value); Young's modulus 14% low and 20% (32 cases); index 7% high and 11% (18 cases); dielectric constant κ 4% high and 24% (8 cases, and 2 with no value); Tauc gap 22% low and 29% (27 cases). Over amorphous materials of all sorts, they were 1% high and 2% for 50 bond lengths, and 1% high and 13% for 53 coordination numbers. Between like materials the Tauc gap did no better than predicting no change. There were too few cases to judge dielectric constant κ. No formation energy or thermal conductivity was compared.", "properties": {"density": {"bar": "met", "least_change_taken_as_resolved": "10%"}, "Young's modulus": {"bar": "missed, with an error in a change of 20%, against a bar of 13% and 44% for predicting no change", "least_change_taken_as_resolved": "22%"}, "refractive index": {"bar": "missed, with an error in a change of 11%, against a bar of 3.5% and 22% for predicting no change", "least_change_taken_as_resolved": "13%"}, "mean bond length": {"bar": "missed, with an error in a change of 2.7% among films, against a bar of 2% and 22% for predicting no change", "least_change_taken_as_resolved": "4%"}, "mean coordination number": {"bar": "missed, with an error in a change of 13% (15% among films), against a bar of 10% and 69% for predicting no change", "least_change_taken_as_resolved": "17%"}}, "failed": {"Tauc gap, between like materials": "an error in a change of 29%, against a bar of 9% and 24% for predicting no change"}}, "atoms_in_the_cell": {"Ge": 18, "S": 26, "Se": 29, "Te": 27}, "density_g_per_cm3": 4.109, "youngs_modulus_gpa": 13.573, "mean_coordination": 2.38, "mean_bond_length_angstrom": 2.41, "formation_energy_ev_per_atom": -0.084, "refractive_index": 2.843, "tauc_gap_ev": 1.129, "bulk_modulus_gpa": 11.129, "shear_modulus_gpa": 5.233, "hse06_gap_between_levels_at_gamma_ev": 0.631, "failures": ["It gave no response to a field. Its ε∞ was very uneven or far too large, as a level in the gap can make it, and is left out."], "structure_from_the_learned_potential": {"cubic_cell_side_angstrom": 14.581, "positions_angstrom": {"Ge": [[4.733, 12.783, 1.519], [14.047, 12.671, 4.228], [7.075, 6.697, 11.19], [10.218, 8.606, 1.32], [10.076, 9.93, 7.472], [9.982, 12.042, 1.011], [7.959, 5.434, 7.976], [0.234, 0.809, 5.242], [7.957, 7.495, 14.433], [6.131, 1.131, 0.765], [6.366, 2.596, 6.292], [3.064, 1.328, 7.17], [10.672, 13.068, 4.141], [9.994, 13.168, 6.875], [8.119, 12.167, 9.494], [10.904, 7.199, 6.685], [5.769, 3.77, 3.098], [10.053, 13.29, 12.435]], "S": [[6.654, 6.977, 7.082], [10.906, 8.243, 8.667], [4.835, 11.108, 2.971], [5.007, 0.222, 13.585], [5.018, 3.975, 5.188], [9.162, 10.405, 2.248], [11.468, 11.658, 7.616], [8.703, 14.073, 8.376], [11.097, 0.092, 5.644], [8.765, 5.853, 10.02], [8.894, 12.214, 5.169], [7.26, 5.767, 13.209], [7.11, 8.935, 11.28], [7.965, 3.402, 3.228], [7.049, 3.424, 8.246], [11.09, 3.575, 1.88], [8.004, 10.451, 8.059], [8.582, 12.732, 14.005], [9.946, 8.847, 5.519], [8.875, 6.867, 1.802], [12.202, 11.474, 4.014], [10.212, 13.948, 2.188], [4.571, 2.289, 1.936], [2.459, 0.927, 5.064], [14.357, 13.46, 6.327], [5.106, 5.895, 10.478]], "Se": [[5.354, 0.651, 7.212], [6.029, 12.715, 10.329], [14.015, 0.174, 3.097], [12.083, 11.336, 0.161], [7.696, 2.104, 12.305], [12.406, 8.512, 2.165], [6.723, 13.926, 2.158], [9.998, 11.553, 10.854], [3.365, 12.023, 6.366], [5.62, 5.906, 2.125], [1.173, 11.225, 3.55], [2.485, 8.37, 5.386], [1.972, 8.671, 10.005], [0.012, 4.316, 13.33], [13.072, 6.561, 5.959], [12.211, 13.347, 13.499], [7.922, 2.512, 0.04], [12.846, 4.641, 2.687], [9.842, 8.648, 13.565], [12.901, 8.341, 11.276], [5.099, 12.547, 13.73], [6.202, 8.97, 0.44], [2.674, 3.637, 7.765], [1.95, 7.675, 12.125], [1.067, 7.543, 3.62], [2.711, 14.047, 1.701], [9.784, 5.113, 6.536], [8.048, 1.823, 4.782], [12.283, 6.057, 11.503]], "Te": [[5.2, 12.707, 4.835], [13.416, 0.27, 11.162], [14.251, 12.165, 10.462], [5.154, 9.173, 12.678], [13.685, 3.073, 5.904], [12.96, 4.538, 9.449], [12.383, 2.973, 12.726], [14.457, 8.724, 13.229], [3.173, 0.038, 11.119], [1.28, 12.05, 1.106], [11.905, 1.731, 0.558], [1.678, 2.438, 13.878], [3.888, 3.603, 12.8], [2.487, 8.219, 1.623], [0.185, 2.342, 9.71], [13.339, 6.413, 0.885], [4.566, 7.04, 8.407], [3.815, 10.78, 9.998], [9.897, 1.158, 11.459], [14.422, 7.282, 8.03], [0.76, 9.596, 6.796], [4.613, 10.011, 7.429], [1.754, 12.045, 12.245], [1.458, 4.368, 5.59], [1.808, 14.204, 8.736], [3.286, 5.674, 1.062], [4.444, 2.457, 10.313]]}}, "structure_relaxed_by_dft": {"cubic_cell_side_angstrom": 14.709, "positions_angstrom": {"Ge": [[4.827, 12.935, 1.632], [14.119, 12.545, 4.143], [7.164, 6.793, 11.352], [10.499, 8.731, 1.309], [10.088, 9.971, 7.597], [10.157, 12.166, 1.031], [7.94, 5.549, 8.098], [0.219, 0.596, 5.107], [8.201, 7.604, 14.598], [6.145, 1.222, 0.828], [6.308, 2.736, 6.38], [2.962, 1.53, 7.104], [10.739, 13.082, 4.221], [9.991, 13.218, 6.961], [8.164, 12.24, 9.631], [10.894, 7.248, 6.768], [5.866, 3.865, 3.136], [10.166, 13.444, 12.57]], "S": [[6.707, 7.15, 7.229], [10.948, 8.279, 8.762], [5.042, 11.245, 3.088], [4.848, 0.314, 13.878], [5.013, 4.1, 5.201], [9.364, 10.488, 2.243], [11.472, 11.709, 7.713], [8.668, 14.135, 8.452], [11.17, 14.686, 5.743], [8.797, 5.883, 10.146], [8.912, 12.27, 5.233], [7.425, 5.886, 13.397], [7.185, 9.032, 11.46], [8.036, 3.351, 3.351], [6.952, 3.563, 8.351], [11.185, 3.642, 1.88], [8.019, 10.491, 8.237], [8.728, 12.904, 14.181], [9.9, 8.915, 5.635], [9.181, 6.979, 1.818], [12.216, 11.416, 4.085], [10.322, 14.027, 2.282], [4.609, 2.428, 1.977], [2.445, 0.904, 5.017], [14.547, 13.369, 6.208], [5.176, 6.031, 10.641]], "Se": [[5.234, 0.817, 7.328], [6.055, 12.734, 10.525], [14.124, 14.601, 2.971], [12.268, 11.528, 0.149], [7.667, 2.012, 12.451], [12.703, 8.656, 2.118], [6.785, 14.164, 2.234], [10.062, 11.684, 10.988], [3.256, 12.128, 6.364], [5.959, 6.038, 2.191], [1.048, 11.011, 3.357], [2.619, 8.175, 5.403], [2.128, 8.612, 9.946], [14.644, 4.333, 13.465], [13.03, 6.545, 5.992], [12.353, 13.534, 13.592], [7.935, 2.571, 0.03], [12.885, 4.753, 2.749], [10.082, 8.743, 13.679], [13.169, 8.391, 11.448], [5.169, 12.81, 13.957], [6.571, 9.258, 0.466], [2.435, 3.846, 7.578], [2.17, 7.468, 11.996], [1.317, 7.326, 3.6], [2.754, 14.09, 1.912], [9.775, 5.159, 6.675], [7.969, 1.81, 4.937], [12.212, 6.266, 11.743]], "Te": [[5.194, 12.854, 4.938], [13.669, 0.342, 11.283], [14.409, 12.302, 10.426], [5.295, 9.087, 12.981], [13.668, 2.732, 5.832], [12.607, 4.698, 9.697], [12.516, 2.911, 12.902], [0.219, 8.59, 13.256], [3.21, 0.203, 11.008], [1.461, 12.092, 1.097], [12.048, 1.757, 0.662], [1.64, 2.512, 14.098], [3.859, 3.608, 13.018], [2.659, 8.3, 1.651], [14.529, 2.686, 9.751], [13.493, 6.464, 0.942], [4.614, 7.343, 8.626], [4.099, 10.649, 10.175], [9.914, 1.188, 11.618], [14.436, 7.387, 7.947], [0.83, 9.525, 6.644], [4.704, 10.265, 7.393], [1.957, 12.007, 11.895], [1.157, 4.28, 5.395], [1.589, 0.025, 8.759], [3.824, 6.024, 0.776], [4.35, 2.661, 10.421]]}}, "run_times": ["melt and quench on a learned NEP in LAMMPS, and an anneal on PET-MAD-S 1.6, 6 runs (100 atoms): 1,084 to 1,123 s each on 4 vCPUs (AMD EPYC).", "r²SCAN+rVV10 relaxation in VASP, 6 runs (100 atoms): 555 to 2,523 s each on 16 vCPUs (AMD EPYC).", "r²SCAN response to a field in VASP, 3 runs (100 atoms): 1,223 to 3,492 s each on 16 vCPUs (AMD EPYC).", "r²SCAN+rVV10 force constants in VASP, 3 runs (100 atoms): 699 to 1,072 s each on 16 vCPUs (Intel Xeon).", "r²SCAN+rVV10 elastic constants in VASP, 6 runs (100 atoms): 680 to 2,375 s each on 16 vCPUs (AMD EPYC, Intel Xeon).", "HSE06 levels in VASP, 4 runs (100 atoms): 176 to 189 s each on 16 vCPUs (AMD EPYC).", "r²SCAN optical spectrum in VASP, 4 runs (100 atoms): 488 to 1,366 s each on 16 vCPUs (AMD EPYC, Intel Xeon).", "r²SCAN response to a field in VASP, with no result: 111 s on 16 vCPUs (AMD EPYC)."]}